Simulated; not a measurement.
{"formula": "CaMgAg2Sb2", "space_group": "Pm", "property": "orbital make-up of the electronic states", "method": {"name": "r²SCAN, with Löwdin's projections of the states", "program": "our DFT code", "known_error": "In our tests on 61 crystals, our DFT code and VASP agreed within 0.05 eV on a centre and 1 point on a share nine times in ten, but another choice of orbitals often changes a share by 10 to 60% of itself, and typically moves a centre by 0.1 eV, or by 0.3 for an early metal's d and 0.7 for a metal's p."}, "notes": ["Our DFT code projects the states on free atoms' orbitals, made orthogonal by Löwdin's method, and our own script averages over energy, so counts and shares are approximate.", "A shell's centre is the mean energy of the middle 80% of its filled states, over all its element's atoms, and its marks are the means around their 10% and 90% points. Its count includes its share of the bonds, so a formally empty shell has one too.", "Energies are from the Fermi level, and states are counted down to −12 eV, or −17 for Sb 5s and Sb 5p. A shell may have gaps between its marks, so its centre is a mean and needn't be a level. Weight in a distant band can pull a mark far out, and the centre too.", "Densities of states are of both spins, and are converged to about 5%, except beside narrow peaks and in dips. Those at the Fermi level are averaged over about 0.1 eV, so beside a steep edge they take in its tail.", "The rest of the states lies in shells that aren't named, such as most elements' outer s, or in no orbital, as between the atoms. Most metals' empty p shells aren't projected on, so their neighbours' counts and shares take in part of that weight.", "The empty d shell of Ca is projected on for the shares, and not for the counts.", "The d shell of Ca is wide enough to take in part of the neighbours' states, so its weight at the Fermi level can be too high.", "These states are calculated without spin–orbit coupling, which would split Sb 5p."], "structure": {"cell": {"a": 9.421, "b": 4.707, "c": 14.114, "beta": 109.26}, "sites": [["Ca", "1a", 0, 0, 0], ["Ca", "1a", 0.2507, 0, 0.4962], ["Ca", "1a", 0.5054, 0, 0.9963], ["Ca", "1b", 0.1254, 0.5, 0.7397], ["Mg", "1a", 0.7432, 0, 0.4913], ["Mg", "1b", 0.3741, 0.5, 0.244], ["Mg", "1b", 0.6507, 0.5, 0.751], ["Mg", "1b", 0.8795, 0.5, 0.2547], ["Ag", "1a", 0.1882, 0, 0.8722], ["Ag", "1a", 0.4412, 0, 0.3627], ["Ag", "1a", 0.6873, 0, 0.8607], ["Ag", "1a", 0.9272, 0, 0.3708], ["Ag", "1b", 0.0658, 0.5, 0.1349], ["Ag", "1b", 0.3493, 0.5, 0.6307], ["Ag", "1b", 0.5729, 0.5, 0.1317], ["Ag", "1b", 0.8006, 0.5, 0.6084], ["Sb", "1a", 0.1248, 0, 0.2507], ["Sb", "1a", 0.3801, 0, 0.7462], ["Sb", "1a", 0.6286, 0, 0.2463], ["Sb", "1a", 0.8725, 0, 0.7381], ["Sb", "1b", 0.2531, 0.5, 0.0014], ["Sb", "1b", 0.5003, 0.5, 0.4872], ["Sb", "1b", 0.7529, 0.5, 0.9955], ["Sb", "1b", 1, 0.5, 0.4938]], "relaxed_in": "r²SCAN", "starting_structure": "a calculated one from the Open Quantum Materials Database"}, "values": {"filled_shells": {"Ag 4d": {"electrons_per_atom": 9.8, "centre_eV": -5.83, "lower_mark_eV": -6.2, "upper_mark_eV": -5.0}, "Sb 5s": {"electrons_per_atom": 1.8, "centre_eV": -9.81, "lower_mark_eV": -10.5, "upper_mark_eV": -5.4}, "Sb 5p": {"electrons_per_atom": 4.5, "centre_eV": -2.93, "lower_mark_eV": -5.9, "upper_mark_eV": -1.2}}, "states_at_the_fermi_level_per_eV_per_atom": 0.035, "mean_states_per_eV_per_atom_in_ranges_from_the_fermi_level": {"−1.5 to 0 eV": 0.22, "−0.3 to 0 eV": 0.05, "0 to 0.3 eV": 0.036, "0 to 1.5 eV": 0.29}, "shares_at_the_fermi_level_percent": {"Sb 5p": 52, "Ag 4d": 8, "Ca 3d": 5, "Sb 5s": 3, "the rest": 31}, "states_at_the_fermi_level_per_eV_per_atom_of_its_element": {"Ca 3d": 0.011, "Ag 4d": 0.009, "Sb 5s": 0.003, "Sb 5p": 0.054}}, "ground_state": {"method": "r²SCAN", "program": "our DFT code", "energy_above_hull_meV_per_atom": 76, "magnetic_order": "none"}, "notes_on_the_results": {"notes": ["Within 1.5 eV of the Fermi level the density of states, per eV and atom and averaged over about 0.1 eV, is highest (0.58) at +1.35 eV. Within 1.5 eV of the Fermi level it is lowest (0.026) at +0.05 eV."]}, "run_times": {"this_property": ["Our DFT code, r²SCAN single point with density of states, 2 runs (24 atoms, 96 k-points, 560-point k-mesh for the density of states): 4.3 min each on 16 vCPUs (AMD EPYC).", "Of these, the runs added for the analysis of the shells (methods run: r²SCAN) used 69 vCPU-minutes.", "Of these, the runs added for the analysis of the Fermi level (methods run: r²SCAN) used 69 vCPU-minutes.", "A calculation may also rest on runs that weren't added for it."]}}